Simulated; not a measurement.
{"formula": "La4CrOSe6", "space_group": "Pmn2_1", "property": "effective masses", "method": {"name": "r²SCAN without spin–orbit coupling or phonons, as the bare bands' conductivity masses, averaged over each edge's carriers at 300 K", "program": "The DFT code and BoltzTraP2 26.3.1"}, "notes": ["A carrier's mass is the harmonic mean over directions.", "The distance to the next band is the least at one k-point, among the states within 0.1 eV of the edge.", "The moments are held in their order, which a real crystal may have lost at 300 K. Another order, even of nearly the same energy, can halve or double a heavy mass.", "Values are capped at 50 mₑ. A heavier mass is only rough, and the interpolation's noise can make it far too light.", "Coordinates of k are in the reciprocal axes of the conventional cell.", "The remaining notes are on the crystal's structure and ground state.", "r²SCAN can choose the wrong magnetic order, or give one to a crystal that really has none.", "r²SCAN puts the magnetic metals Cr, Fe and Co too low in energy beside many of their compounds, so this crystal's energy above the hull may be too high."], "caution": "Some of these results are doubtful; see the notes after them.", "values": {"electron_mass_mₑ": 5.9, "electron_masses_by_direction_mₑ": {"along c": 2.5, "along a": 12, "along b": 38}, "electron_density_of_states_mass_mₑ": 5.6, "effective_density_of_conduction_states_at_300_K_per_cm3": 3.3e+20, "conduction_bottom_at": "near k = (0.31, 0.5, 0)", "distance_to_the_next_conduction_band_of_its_spin_eV": 0.0, "hole_mass_mₑ": 2.9, "hole_masses_by_direction_mₑ": {"along a": 1.8, "along c": 2.1, "along b": "over 50"}, "hole_density_of_states_mass_mₑ": 2.5, "effective_density_of_valence_states_at_300_K_per_cm3": 9.8e+19, "valence_top_at": "zone-boundary point k = (0, 0.5, 0.5)", "distance_to_the_next_valence_band_of_its_spin_eV": 0.05}, "structure": {"cell": {"a": 9.788, "b": 16.989, "c": 7.098}, "sites": [["La", "2a", 0, 0.0502, 0], ["La", "2a", 0, 0.4495, 0.4634], ["La", "2a", 0, 0.5866, 0.9187], ["La", "2a", 0, 0.921, 0.4522], ["La", "4b", 0.1994, 0.8485, 0.9951], ["La", "4b", 0.2033, 0.6485, 0.4712], ["Cr", "2a", 0, 0.2472, 0.1423], ["Cr", "2a", 0, 0.2482, 0.6432], ["O", "2a", 0, 0.5837, 0.5856], ["O", "2a", 0, 0.9167, 0.115], ["Se", "2a", 0, 0.1253, 0.4111], ["Se", "2a", 0, 0.3727, 0.8497], ["Se", "2a", 0, 0.7198, 0.1937], ["Se", "2a", 0, 0.7809, 0.7022], ["Se", "4b", 0.1815, 0.3101, 0.3654], ["Se", "4b", 0.1825, 0.1893, 0.8953], ["Se", "4b", 0.2037, 0.5147, 0.1763], ["Se", "4b", 0.2086, 0.985, 0.7184]], "relaxed_in": "r²SCAN", "starting_structure": "a guess, made by putting other elements into a known structure and scaling its cell"}, "ground_state": {"method": "r²SCAN", "program": "dft", "energy_above_hull_meV_per_atom": 25, "magnetic_order": "antiferromagnetic"}, "notes_on_the_results": {"notes": ["Holes, whose edge lies at the zone-boundary point k = (0, 0.5, 0.5): 1.82 mₑ along a, 2.11 along c and 150 along b, with a harmonic mean of 2.91. Their density-of-states mass, with all bands and valleys, is 2.49 mₑ. At the edge's own wavevector, the next band of its spin lies 0.15 eV lower. Among the states within 0.1 eV of the edge, that vertical distance falls to about 0.05 eV.", "The gap of these bands, 0.40 eV, is well under HSE06's, 1.68, but HSE06 can overstate the gaps of such compounds, so either may be the nearer.", "The real crystal may be a metal, without these band edges.", "The remaining notes are on the crystal's structure and ground state.", "The crystal's relaxation began in space group P6_3mc with 24 atoms in the primitive cell, and didn't keep that symmetry.", "Against the structure on which the magnetic orders were first compared, the lowest one's relaxation shifts atoms by up to 0.22 Å.", "Without a U, the gap in r²SCAN of a compound with moments on an open d shell can be several times too narrow."], "on_the_method": {"known_error": "We have no test on magnets or on bands as narrow as its electrons', whose masses depend strongly on the functional, and whose real carriers often hop as small polarons."}}, "run_times": {"this_property": ["r²SCAN single point with band energies, 8 runs (48 atoms, 36 k-points, spin-polarised): from 2.2 min (bands at 1 k-point) to 16 min (bands at 160 k-points) on 16 vCPUs (AMD EPYC), summing to 98 min.", "BoltzTraP2, band interpolation and Boltzmann transport (48 atoms, 8 bands, 254 irreducible k-points): 4 s on 4 vCPUs (AMD EPYC).", "Together these used 26 vCPU-hours."]}}